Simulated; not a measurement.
{"formula": "HgSe", "space_group": "P4_2/mnm", "property": "electric field gradients and quadrupole couplings", "method": {"name": "r²SCAN+rVV10", "program": "dft", "known_error": "These runs use's own PAW data, which differ from the ground state's."}, "notes": ["The gradients are for atoms at rest. Vzz is the tensor's principal value of largest size. A coupling is the size of eQVzz/h, for the isotope's tabulated quadrupole moment Q (Stone, IAEA, INDC(NDS)-0833, 2021).", "Spin–orbit coupling is left out, which can move the gradients at and beside Hg. In our tests it moved some heavy elements' by next to nothing, and Bi's in Bi₂Se₃ by over half.", "We haven't compared a gradient at Hg with measurement, so the known error doesn't cover it."], "caution": "Some of these results are doubtful; see the notes after them.", "structure": {"cell": {"a": 7.472, "c": 4.374}, "sites": [["Hg", "4f", 0.1845, 0.1845, 0], ["Se", "4g", 0.1796, 0.8204, 0]], "relaxed_in": "r²SCAN+rVV10", "starting_structure": "a calculated one from the Alexandria database"}, "values": {"sites": {"Hg": {"Vzz_1e21_V_per_m2": 14.3, "asymmetry": 0.32, "Vzz_axis": "at right angles to c", "isotope": "201Hg", "quadrupole_coupling_size_MHz": 134, "highest_NQR_line_MHz": 67.9}, "Se": {"Vzz_1e21_V_per_m2": -7.98, "asymmetry": 0.54}}}, "ground_state": {"method": "r²SCAN+rVV10", "program": "dft", "energy_above_hull_meV_per_atom": 71, "magnetic_order": "none"}, "notes_on_the_results": {"notes": ["At Se, a coarser mesh of k-points may change the gradient by up to a quarter, or by 0.04 × 10²¹ V/m² where it is small.", "The remaining notes are on the crystal's structure and ground state.", "The crystal lies 71 meV per atom above another structure of this formula, one from the Materials Project in space group P3_221.", "Another structure of this formula, a measured one (COD 9000047) in space group F-43m, lies 46 meV per atom below the crystal.", "The ground state's bands, in r²SCAN+rVV10, touch or overlap only slightly, and that functional can close a real gap."]}, "run_times": {"this_property": ["r²SCAN+rVV10 single point with electric field gradients (8 atoms, 1,620 k-points): 83 s on 4 vCPUs (Intel Xeon).", "r²SCAN+rVV10 single point with electric field gradients on a coarser k-mesh as a check (8 atoms, 720 k-points): 58 s on 4 vCPUs (Intel Xeon).", "Together these used 9.4 vCPU-minutes."]}}